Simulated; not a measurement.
{"formula": "CuMn2F9", "space_group": "P-3m1", "property": "lattice thermal conductivity", "of": {"temperature_K": 300}, "method": {"name": "harmonic phonons by finite displacements in r²SCAN+U", "program": "Our DFT code for the forces and phonopy 4.13 for the interpolation, with our own scripts for the force constants and sums", "known_error": "In our tests of r²SCAN, 11 of 136 crystals with a measured structure had an imaginary mode, and in 7 crystals whose lowest mode was at 20i to 73i cm⁻¹, VASP's lay within 9 cm⁻¹ of it."}, "notes": ["The electrons are smeared by 0.15 eV, which weakens any anomaly that comes from the Fermi surface.", "r²SCAN can invent an imaginary mode in a magnetic metal: in our test it gave a stable ferromagnet (hcp Co) a large one, in two programs.", "The k-points can move a metal's low modes far: in our tests a denser mesh raised one by half in one metal, and made a large imaginary one real in another.", "The remaining notes are on the crystal's structure and ground state.", "r²SCAN+U can choose the wrong magnetic order, or give one to a crystal that really has none."], "caution": "Some of these results are doubtful; see the notes after them.", "structure": {"cell": {"a": 5.357, "c": 6.574}, "sites": [["Cu", "1a", 0, 0, 0], ["Mn", "2d", "1/3", "2/3", 0.3303], ["F", "3f", 0.5, 0, 0.5], ["F", "6i", 0.1693, 0.8307, 0.1725]], "relaxed_in": "r²SCAN+U (U = 1.7 eV on Mn)", "starting_structure": "a calculated one, made by putting other elements into a structure from the Materials Project or the Crystallography Open Database and relaxing it with the learned potential PET-OMat"}, "values": {"conductivity_W_per_m_K": null}, "ground_state": {"method": "r²SCAN+U", "program": "our DFT code", "energy_above_hull_meV_per_atom": 33, "magnetic_order": "ferrimagnetic"}, "notes_on_the_results": {"notes": ["No conductivity was calculated, since the Boltzmann equation needs every phonon to be real.", "The imaginary modes weren't calculated again with more k-points, although too few can make one where the bands are steep.", "There are imaginary modes at 4 of the 4 wavevectors that were calculated. The lowest calculated mode is 100i cm⁻¹ at Γ. It has 99% of its kinetic energy on F, and moves the atoms mostly perpendicular to c. F moves furthest. So the crystal, as calculated, would distort at 0 K, unless zero-point motion prevents it. Heat can make such a structure stable, which harmonic phonons can't show.", "The remaining notes are on the crystal's structure and ground state.", "The gap depends on the magnetic order: on the k-points of the final runs in r²SCAN+U, an order with opposed spins at +15.5 meV per Cu or Mn atom has a gap of about 0.3 eV, where the given order has none.", "The crystal comes out as a metal with its U, which suits insulators: a U favours moments, and an order of charges or orbitals that would open a gap can be missed."]}, "run_times": {"this_property": ["Our DFT code, r²SCAN+U single point, 41 runs (spin-polarised): from 15 s (12 atoms, 8×8×8 k-mesh) to 3.5 min (24 atoms, 256 k-points) on 16 vCPUs, summing to 61 min.", "phonopy, phonon spectrum and thermal properties from given force constants (12 atoms): 2 s on 4 vCPUs (AMD EPYC).", "phonopy, phonon density of states from given force constants (12 atoms): 2 s on 4 vCPUs (AMD EPYC).", "Together these used 16 vCPU-hours."]}}